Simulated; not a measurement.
{"formula": "NH4BAsO4F", "space_group": "Cc", "property": "Pockels effect", "method": {"name": "r²SCAN perturbation theory for χ⁽²⁾, the Raman tensors and the Born charges, and r²SCAN+rVV10 finite displacements for the vibrations at Γ, in a clamped cell at 0 K and at low optical frequency", "program": "The DFT code, with our own scripts for combining those by Veithen, Gonze and Ghosez's formula", "known_error": "In our tests on ten bulk crystals with gaps over 1.5 eV in r²SCAN, a main entry was typically 16% from the measured one and 0.6 to 1.3 times it, but three or four times off against films of AlN and GaN, and other entries were rougher."}, "notes": ["r is in Voigt's notation, with x, y and z along a, b and c. Symmetry gives the entries that aren't listed, and all change sign in the inverted crystal.", "Each largest value is over all polarisations of the light and directions of the field. The field's sense, which isn't given, is the one that makes r positive, and its parts' signs follow that.", "A field E changes the refractive index n by −n³rE/2.", "The groups that contain hydrogen are held in one orientation here. In a real crystal such groups often turn or are disordered, which can average their share of the effect away.", "A direction in square brackets is a lattice vector's.", "The electrons' and the ions' parts are given for the six largest entries only.", "The remaining notes are on the crystal's structure and ground state.", "The gap in r²SCAN+rVV10 is typically 20 to 30% too narrow, by our tests."], "structure": {"cell": {"a": 4.404, "b": 8.079, "c": 12.468, "beta": 90.14}, "sites": [["N", "4a", 0, 0.1487, 0], ["H", "4a", 0.013, 0.2666, 0.032], ["H", "4a", 0.198, 0.0863, 0.0164], ["H", "4a", 0.3227, 0.4144, 0.5357], ["H", "4a", 0.4634, 0.3455, 0.4193], ["B", "4a", 0.3899, 0.3399, 0.8052], ["As", "4a", 0.397, 0.0174, 0.7223], ["O", "4a", 0.0164, 0.4695, 0.0975], ["O", "4a", 0.1179, 0.1286, 0.2226], ["O", "4a", 0.1658, 0.4736, 0.8169], ["O", "4a", 0.2236, 0.1896, 0.7729], ["F", "4a", 0.0249, 0.1777, 0.4064]], "relaxed_in": "r²SCAN+rVV10", "starting_structure": "a calculated one from the Materials Project"}, "values": {"largest_r_pm_per_V": 2.38, "largest_n3r_pm_per_V": 9.26, "largest_n3r_over_the_permittivity_along_the_field_pm_per_V": 1.79, "of_the_largest_r": {"light_polarised": "at θ = 11° from z and φ = 180° from x", "field": "at θ = 43° from z and φ = 180° from x", "electrons_part_pm_per_V": 0.22, "ions_part_pm_per_V": 2.16, "clamped_permittivity_along_the_field": 5.59, "vibrations_that_give_most": [{"frequency_cm-1": 236, "part_pm_per_V": 1.36, "kinetic_energy": "51% on N, 19% on O, 14% on H and 12% on F"}, {"frequency_cm-1": 190, "part_pm_per_V": 0.68, "kinetic_energy": "45% on N, 21% on O, 17% on H and 11% on F"}, {"frequency_cm-1": 893, "part_pm_per_V": -0.49, "kinetic_energy": "70% on O, 18% on B and 10% on As"}]}, "of_the_largest_n3r_over_the_permittivity": {"light_polarised": "along [1 0 −1]", "field": "along [1 0 −1]", "refractive_index": 1.576, "r_pm_per_V": 2.24, "electrons_part_pm_per_V": 0.16, "ions_part_pm_per_V": 2.09, "clamped_permittivity_along_the_field": 4.91, "vibrations_that_give_most": [{"frequency_cm-1": 236, "part_pm_per_V": 1.68, "kinetic_energy": "51% on N, 19% on O, 14% on H and 12% on F"}, {"frequency_cm-1": 893, "part_pm_per_V": -0.56, "kinetic_energy": "70% on O, 18% on B and 10% on As"}]}, "r_pm_per_V": {"r31": -1.89, "r42": -1.39, "r33": 1.33, "r53": -1.27, "r21": 1.17, "r62": 1.04, "r23": -0.97, "r11": 0.56, "r13": -0.55, "r51": -0.46}, "electrons_parts_pm_per_V": {"r31": -0.49, "r42": -0.5, "r33": -0.18, "r53": -0.48, "r21": 0.78, "r62": 0.79}, "ions_parts_pm_per_V": {"r31": -1.4, "r42": -0.9, "r33": 1.5, "r53": -0.79, "r21": 0.39, "r62": 0.25}, "refractive_indices_for_light_polarised": {"at θ = 13° from z and φ = 0° from x": 1.569, "at θ = 77° from z and φ = 180° from x": 1.592, "along b": 1.605}}, "ground_state": {"method": "r²SCAN+rVV10", "program": "dft", "energy_above_hull_meV_per_atom": 20, "magnetic_order": "none"}, "notes_on_the_results": {"notes": ["The electrons' response keeps r²SCAN's own gap, which is about 5.5 eV on its k-mesh, though a mesh can miss the band edges. The cell is clamped, as above its acoustic resonances, so the part that a piezoelectric strain adds is left out.", "The product n³r is largest for about the same light and field as r."]}, "run_times": {"this_property": ["r²SCAN DFPT Raman tensors and χ⁽²⁾ with their ground state (24 atoms, 12 k-points, 54-point k-mesh for the density and further k-points of its own for the field's response): 65 s on 16 vCPUs (Intel Xeon).", "r²SCAN+rVV10 finite-difference Γ-point phonons with their ground state (24 atoms, 50 k-points): 6.4 min on 16 vCPUs (Intel Xeon).", "r²SCAN DFPT permittivity and Born charges with their ground state (24 atoms, 50 k-points, further k-points of its own for the field's response): 19 s on 16 vCPUs (AMD EPYC).", "Together these used 2.1 vCPU-hours."]}}